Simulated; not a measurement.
{"formula": "SrTa2O6", "space_group": "Pnma", "property": "the band gap in LAK, TASK, mTASK or HLE17, semilocal stand-ins for a hybrid", "method": {"name": "a meta-GGA made for gaps, starting from the crystal as relaxed in r²SCAN", "program": "VASP 6.6.1", "settings": {"functional": "mTASK"}, "run_in": "mTASK", "in_general": "Each meta-GGA is self-consistent on the ground state's structure and magnetic order, without spin–orbit coupling. Against measured gaps, our mean signed errors for s–p semiconductors and for insulators over 4.5 eV were: TASK +0.1 and −0.5 eV, mTASK +0.4 and +0.5, LAK −0.2 and −2.4, HLE17 −0.3 and −1.7, and r²SCAN −0.6 and −2.5. All were low for oxides with empty d shells, and TASK averaged −0.7 in oxides and fluorides. VASP gives the levels, and our own scripts find the band edges. Any check in GPAW calls Libxc through a wrapper of our own for LAK and HLE17, and makes some of its PAW files afresh."}, "values": {"band_gap_in_mTASK_in_eV": 4.54, "excess_of_the_least_direct_gap_over_the_band_gap_in_mTASK_in_eV": 0}, "structure": {"cell": {"a": 11.044, "b": 7.638, "c": 5.625}, "sites": [["Sr", "4c", 0.0394, 0.25, 0.0378], ["Ta", "8d", 0.1426, 0.5043, 0.5354], ["O", "4c", 0.1461, 0.25, 0.4695], ["O", "4c", 0.3702, 0.25, 0.1384], ["O", "8d", 0.0242, 0.5337, 0.2819], ["O", "8d", 0.2134, 0.0489, 0.859]], "relaxed_in": "r²SCAN", "starting_structure": "a measured one from the Crystallography Open Database"}, "notes_on_the_results": {"notes": ["Band gap in mTASK, by VASP, on the structure that r²SCAN gave: 4.54 eV, direct, at Γ.", "Band gap in r²SCAN itself, by our DFT code in the ground state: 3.83 eV, direct, at Γ."]}, "run_times": {"this_calculation": ["VASP, mTASK ground state and band-edge search (36 atoms, 24 k-points): 14 min on 16 vCPUs (AMD EPYC)."]}}